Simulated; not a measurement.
{"material": "amorphous Si₉₂H₈ at 2.391 g/cm³", "nominal_atomic_percent": {"H": 8.0, "Si": 92.0}, "how_its_cells_were_made": "Learned potentials (NEPs) cooled 6 melts of about 105 atoms (starting temperature 2000 to 2200 K) at 4.3 to 310 K/ps, at the stated density. Of several coolings of each, the amorphous one of lowest energy was annealed by the learned potential PET-MAD. The amorphous ones were 6 from NEP89. VASP, in r²SCAN+rVV10 without spin, then relaxed each glass's atoms at 0 K. Springs hindered gas molecules from forming while it was hot. The density is an input. So fast a quench leaves far more dangling bonds than a real film has, and the composition may really crystallise or unmix.", "cell": "Number 6 of 6. One cell's values scatter about the glass's.", "atoms_in_the_cell": {"H": 8, "Si": 96}, "structure": {"method": "A learned potential's quench, last relaxed in r²SCAN+rVV10 by our DFT code.", "cubic_cell_side_angstrom": 12.338, "positions_angstrom": {"H": [[5.59, 7.25, 4.53], [3.03, 7.41, 11.74], [4.47, 3.75, 6.25], [6.94, 3.28, 11.72], [7.31, 6.91, 0.72], [5.09, 5.16, 1.21], [5.42, 4.75, 3.71], [2.95, 6.85, 1.9]], "Si": [[9.65, 2.53, 9.79], [1.78, 6.22, 2.61], [0.23, 6.24, 7.27], [5.74, 2.43, 9.02], [4.04, 7.6, 7.2], [2.9, 8.82, 4.0], [2.19, 8.82, 7.95], [11.76, 7.54, 5.57], [0.45, 5.6, 0.86], [2.92, 1.68, 1.8], [3.63, 9.46, 1.87], [11.5, 3.82, 1.65], [4.32, 10.12, 10.76], [9.61, 5.29, 11.66], [5.75, 6.49, 10.58], [5.88, 9.21, 2.3], [6.98, 7.17, 2.16], [11.9, 9.62, 2.78], [7.87, 5.82, 5.45], [4.51, 5.88, 8.69], [8.16, 9.79, 10.4], [0.65, 2.14, 1.16], [6.62, 0.33, 8.4], [7.6, 4.02, 6.81], [5.5, 3.05, 11.32], [2.4, 5.48, 9.62], [4.95, 11.86, 5.28], [1.67, 1.89, 4.87], [0.3, 9.43, 6.68], [2.74, 11.66, 2.24], [8.93, 7.93, 3.18], [5.05, 11.2, 7.54], [1.67, 4.8, 6.2], [3.11, 10.76, 8.85], [10.82, 10.14, 7.87], [0.86, 9.85, 11.57], [11.22, 4.16, 10.36], [9.14, 10.15, 0.09], [5.87, 8.93, 7.76], [9.61, 10.88, 6.04], [9.97, 6.37, 4.55], [10.41, 11.97, 11.61], [5.35, 4.09, 7.41], [11.58, 0.34, 1.15], [7.66, 2.09, 5.51], [8.87, 1.35, 11.57], [10.82, 4.29, 3.81], [0.8, 7.94, 3.78], [2.91, 8.86, 12.08], [10.99, 3.05, 7.05], [9.31, 3.37, 0.62], [3.44, 1.75, 8.63], [10.81, 5.08, 8.2], [1.02, 7.27, 9.18], [7.36, 12.11, 10.49], [2.99, 5.13, 4.3], [7.82, 3.68, 9.07], [0.48, 2.23, 8.27], [1.2, 11.56, 9.99], [6.34, 1.58, 2.31], [2.24, 3.71, 8.15], [7.73, 12.09, 2.72], [6.08, 8.76, 10.11], [5.49, 1.69, 4.48], [10.2, 1.16, 8.06], [4.6, 5.07, 12.13], [1.69, 1.46, 10.15], [7.65, 7.75, 6.72], [9.92, 8.68, 9.32], [0.87, 3.13, 11.43], [2.88, 11.04, 4.62], [11.16, 11.31, 4.3], [6.8, 5.24, 3.42], [11.79, 8.2, 10.66], [1.0, 11.48, 5.92], [1.91, 0.99, 6.98], [0.04, 3.45, 5.27], [8.37, 0.35, 6.87], [10.25, 8.68, 1.49], [11.05, 6.96, 0.14], [9.98, 0.46, 2.91], [4.17, 7.09, 4.95], [0.87, 0.09, 3.66], [9.07, 6.76, 8.39], [3.51, 2.84, 3.83], [7.08, 10.7, 1.0], [9.28, 2.52, 3.87], [8.29, 9.27, 5.04], [7.89, 5.72, 10.13], [0.71, 10.93, 1.3], [6.57, 10.56, 4.13], [7.77, 3.4, 2.34], [2.26, 4.92, 11.84], [5.54, 11.73, 11.89], [11.31, 11.83, 9.34], [4.85, 1.42, 0.49]]}}, "density": {"method": "It's an input.", "g_per_cm3": 2.39}, "pressure": {"method": "The static pressure at that density, in r²SCAN+rVV10 by our DFT code.", "known_error": "It was within 1.5 GPa of VASP's in 19 films. It depends on the quench, and isn't a prediction of a deposited film's stress.", "gpa": 4.0}, "thermal_conductivity": {"method": "Calculated by the harmonic theory of Allen and Feldman, in r²SCAN+rVV10 without spin, by our plane-wave PAW DFT code. That relaxed the cell's atoms again at its volume, to 0.003 eV/Å, and found its force constants by perturbation theory, at 500 eV and the k-point (¼, ¼, ¼). They were interpolated to 4×4×4 wavevectors. The long-ranged forces of the Born charges are left out in this cell, where the filled and empty levels at that k-point, which may be a defect's, lie within 0.5 eV, and the levels there are smeared by 0.05 eV. A mode's diffusivity sums its couplings to the others by the heat flux, and we gave that sum's delta function a Gaussian's standard deviation of 1.2 meV, which is four spacings of the lower half of the modes. The modes have Bose–Einstein statistics, and the structure is frozen at every temperature. Anharmonicity, the long free paths of sound waves, any electrons' heat and a film's interfaces are left out.", "known_error": "It failed its check, and can read far too low. For 17 films of silicon nitride, silicon and carbon at room temperature, it gave a median 0.7 of the measured value, and 0.4 to 1.0 for eight in ten. It told them apart no better than one constant does. Hydrogenated silicon came out at a third of the measured value, and a bulk diamond-like carbon at under a tenth. Three carbon films read 0.8 to 1.5 at room temperature, and 0.4 to 0.9 at 100 K.", "cautions": ["Some of these results are doubtful; see the notes after them."], "at_300_k_w_per_m_k": 0.737, "along_x_y_and_z_at_300_k_w_per_m_k": [0.745, 0.781, 0.683], "by_temperature_w_per_m_k": {"100 K": 0.434, "150 K": 0.574, "200 K": 0.656, "250 K": 0.705, "300 K": 0.737, "400 K": 0.772, "500 K": 0.79, "600 K": 0.8}, "notes_on_the_results": {"cautions": ["In this cell, halving or doubling the Gaussian changes the value at 100 K by 14%."]}}, "run_times": ["r²SCAN+rVV10 relaxation, perturbation theory and Allen–Feldman sums in our DFT code (104 atoms): 1,302 s on 16 vCPUs (AMD EPYC)."]}